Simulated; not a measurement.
{"formula": "Cu2CdSiTe2S2", "space_group": "Fmm2", "property": "point defect", "of": {"defect": "Mg on Cu's site"}, "method": {"name": "HSE06 supercell at one k-point, with the atoms held where r²SCAN left them after a search in PBEsol, and corrected for its size", "program": "VASP 6.6.1, with our DFT code for the band gap and the permittivities, and pydefect 0.10.1 for the correction"}, "notes": ["Charges from +1 to −1 were calculated, in a supercell of 48 atoms whose images lie 10.7 Å apart. There, at one mean-value k-point, away from Γ, VASP relaxed eleven defect structures with PBEsol, and then, with r²SCAN, the best at each charge that the defect held. A relaxation stops, often at its first step in the second functional, once it is predicted to gain under 4 meV more in the first or 8 meV in the second, and that gain is counted. One that runs out of steps may have up to 50 meV left. The size correction (after Kumagai and Oba) uses a static permittivity of 10.9 to 12.3 by axis.", "Only the nearest neighbours are listed, so longer bonds may be left out.", "A shallow level's depth isn't the hybrid's own, since the model takes its mass and permittivity from the study in r²SCAN.", "The remaining notes are on the crystal's structure and ground state.", "r²SCAN puts Cu's and Ag's filled d levels too high, so such a compound's gap is typically 0.6 to 1.1 eV too narrow, and can close."], "caution": "Some of these results are doubtful; see the notes after them.", "structure": {"cell": {"a": 8.194, "b": 8.265, "c": 11.006}, "sites": [["Cu", "8b", 0.25, 0.25, 0], ["Cd", "4a", 0, 0, 0.2079], ["Si", "4a", 0, 0, 0.7114], ["Te", "8c", 0, 0.231, 0.859], ["S", "8d", 0.2143, 0, 0.5947]], "relaxed_in": "r²SCAN", "starting_structure": "a calculated one from the Open Quantum Materials Database"}, "values": {"host_band_gap_eV": 1.17, "stable_charges": [1, 0], "transition_levels": [{"charges": "+1/0", "above_valence_band_eV": 1.15, "below_conduction_band_eV": 0.02, "kind": "shallow donor"}]}, "ground_state": {"method": "r²SCAN", "program": "our DFT code", "energy_above_hull_meV_per_atom": 77, "magnetic_order": "none"}, "notes_on_the_results": {"notes": ["VASP then ran HSE06 on three of the defect's structures and on the perfect cell, with the atoms held. Those are the states that were stable in r²SCAN or might become so, and the hybrid hasn't tested any other charge. The valence-band top is the perfect cell's highest level, moved by r²SCAN's step from its k-point to the true top, and the gap of 1.2 eV is HSE06's by our DFT code. These values leave out spin–orbit coupling, which narrows the ground state's gap by 0.02 eV.", "As the Fermi level rises through the gap, the defect's charge goes from +1 to 0. (+1/0) is shallow: no deeper state of its electron was found, and a hydrogen-like model with a calculated band mass of 0.21 free-electron masses binds it by roughly 0.021 eV. No negative state was found to be stable in the gap (though the crossing (+1/−1) lies only 0.13 eV inside the conduction band).", "Counting from the valence-band top, the study from r²SCAN's energies, in the same gap, has (+1/0) shallow, about 0.021 eV from the conduction-band bottom by a hydrogen-like model.", "At a charge of +1, it has 2 S at 2.47 Å and 2 Te at 2.74 Å, where Cu had 2 S at 2.33 Å and 2 Te at 2.57 Å.", "In HSE06 some of the charge is in a band at a charge of 0, so that state is left out.", "At a charge of −1 the extra electrons spread widely from each of the search's usual starting structures that settled in PBEsol, whose conduction band lies too low. So four distorted starting structures were relaxed again at a k-point where that band lies 0.49 eV higher. The lowest structure that kept those electrons localised was relaxed in r²SCAN at the usual k-point, and kept them there too.", "These further numbers aren't settled. A state at a charge of 0 isn't counted, since some of the charge is in a band. If it is counted, then by HSE06's own states, at +1, 0 and −1, (+1/0) lies 0.21 eV inside the conduction band. The energy of so spread an electron depends on the cell. At its one k-point, the perfect crystal's lowest empty level lies 0.50 eV above the conduction-band bottom, and the electron gains up to 0.12 eV by exchange with itself."], "on_the_method": {"known_error": "Twenty donors' levels were 0.13 eV from measured ones on average, but the eight deeper than 0.1 eV were 0.3 off and the worst 1.2."}}, "run_times": {"this_property": ["Our DFT code, r²SCAN single point (8 atoms, 4×4×4 k-mesh): 12 s on 4 vCPUs (AMD EPYC).", "Our DFT code, HSE06 single point with band energies (8 atoms, 75 k-points, bands at 1 k-point): 56 s on 16 vCPUs (AMD EPYC).", "Our DFT code, r²SCAN single point with band energies (8 atoms, 5×5×5 k-mesh, bands at 4 k-points): 17 s on 4 vCPUs (AMD EPYC).", "Our DFT code, r²SCAN DFPT Γ-point phonons, permittivity and Born charges with their ground state (8 atoms, 200 k-points, further k-points of its own for the field's response): 84 s on 16 vCPUs (AMD EPYC).", "pydefect, finite-size charge corrections, 13 runs: 2 s each on 4 vCPUs (AMD EPYC), summing to 26 s.", "Its runs, timed or not, include those on the perfect crystal, and the semilocal search for the defect's structures."]}}